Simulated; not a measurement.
{"formula": "ZrRuSb", "space_group": "F-43m", "property": "vacancy", "of": {"defect": "Sb vacancy", "charge": 0}, "method": {"name": "r²SCAN supercell, relaxed in a fixed cell", "program": "dft", "known_error": "In 25 pure metals the vacancy's energy was 0.3 eV from the measured one on average and up to 1.1 eV off; no alloy or metallic compound was checked, and of magnetic compounds only two oxides, whose O vacancies were 0.3 and 0.9 eV too high."}, "notes": ["It is in a supercell of 48 atoms that repeats every 10.9 Å.", "In the compound the chemical potential of Sb is at most its element's, and wherever it is lower, the vacancy costs less by as much.", "The values leave out spin–orbit coupling."], "values": {"formation_energy_with_its_atom_put_in_its_element_eV": 2.89, "the_same_with_no_atom_moved_eV": 4.61, "element_as": "rhombohedral Sb (space group R-3m)", "change_of_net_moment_muB": 0.0}, "structure": {"cell": {"a": 6.314}, "sites": [["Zr", "4a", 0, 0, 0], ["Ru", "4c", 0.25, 0.25, 0.25], ["Sb", "4b", 0.5, 0.5, 0.5]], "relaxed_in": "r²SCAN", "starting_structure": "a calculated one from the Materials Project"}, "ground_state": {"method": "r²SCAN", "program": "dft", "energy_above_hull_meV_per_atom": 60, "magnetic_order": "none"}, "notes_on_the_results": {"notes": ["Relaxing moves the nearest atoms: 4 Ru by 0.97 Å inwards; 6 Zr by 0.07 Å outwards. The distances that shorten by 0.4 Å or more, to under 3.6 Å, are 6 Ru–Ru from 4.46 to 2.88 Å.", "A learned potential (PET-OMat) gave DFT its first guess. It also pushed the atoms around this vacancy to look for other minima, and the lowest that it reached in that way led DFT to the form that counts. Such a search can miss a still lower one. Also relaxed: the same site from the undistorted crystal, 1.52 eV higher (its largest move is Zr's 0.10 Å). That comparison is only on the relaxation's coarser k-points."]}, "run_times": {"this_property": ["The learned potential PET-OMat, relaxations of a supercell with a vacancy (47 atoms, 1 defect position): 33 s on 16 vCPUs (Intel Xeon).", "r²SCAN relaxation in a fixed cell, 3 runs (3×3×3 k-mesh): from 16 s (48 atoms, 4 steps) to 30 s (47 atoms, 5 steps) on 16 vCPUs, summing to 75 s.", "r²SCAN single point, 5 runs (47 atoms): from 34 s to 2.4 min (both of those: 3×3×3 k-mesh, spin-polarised) on 16 vCPUs (Intel Xeon), summing to 5.1 min.", "r²SCAN single point, 3 runs: from 6 s (3 atoms, 432 k-points) to 58 s (47 atoms, 3×3×3 k-mesh) on 4 vCPUs (Intel Xeon), summing to 77 s.", "Together these used 1.9 vCPU-hours.", "Its runs, timed or not, include those on the perfect crystal, but not any shared ones behind its element's energy."]}}